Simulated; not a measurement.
{"formula": "GeSe", "space_group": "R3m", "property": "Pockels effect", "method": {"name": "r²SCAN perturbation theory for χ⁽²⁾, the Raman tensors, the Born charges and the vibrations at Γ, in a clamped cell at 0 K and at low optical frequency", "program": "The DFT code, with our own scripts for combining those by Veithen, Gonze and Ghosez's formula", "known_error": "The error of these figures isn't known, since our tests against measurement counted no such run."}, "caution": "Some of these results are doubtful; see the notes after them.", "structure": {"cell": {"a": 3.914, "c": 10.776}, "sites": [["Ge", "3a", 0, 0, 0], ["Se", "3a", 0, 0, 0.4569]], "relaxed_in": "r²SCAN", "starting_structure": "a calculated one from the Alexandria database"}, "values": {"largest_r_pm_per_V": null, "largest_n3r_pm_per_V": null, "largest_n3r_over_the_permittivity_along_the_field_pm_per_V": null}, "ground_state": {"method": "r²SCAN", "program": "dft", "energy_above_hull_meV_per_atom": 68, "magnetic_order": "none"}, "notes_on_the_results": {"notes": ["This run failed a check, so its figures are only in these notes, as calculated, and aren't given as values. In r²SCAN the least direct gap is only 0.67 eV, under our limit of 0.7 eV, below which a response of third order depends strongly on the gap, and may not be converged.", "The electrons' response keeps r²SCAN's own gap, which is about 0.7 eV on its k-mesh, though a mesh can miss the band edges. The cell is clamped, as above its acoustic resonances, so the part that a piezoelectric strain adds is left out.", "r in pm/V, with its electrons' and its ions' parts in brackets, and x along a and z along c: r₅₁ = +20.9 (+7.79, +13.2), r₂₂ = +10.8 (+6.76, +4.04), r₁₃ = +8.25 (+7.01, +1.24), r₃₃ = +5.18 (+2.38, +2.80), and symmetry gives the rest.", "The largest coefficient for any polarisation of the light and direction of the field is 27.9 pm/V, for light polarised at θ = 53° from z and φ = −30° from x, and a field at θ = 75° from z and φ = −30° from x. The clamped permittivity along that field is 46.0.", "Of that coefficient, taken as positive, the electrons give +12.8 pm/V and the ions +15.2. The ions' largest part comes from the vibration at 126 cm⁻¹ (+14.7 pm/V, with its kinetic energy 52% on Ge and 48% on Se).", "The electrons' refractive index n at low frequency is 4.567 for light polarised across c and 4.330 along it. A field E changes the refractive index n by −n³rE/2.", "The product n³r reaches 2516 pm/V, for about the same light and field as r.", "The ratio of n³r to the clamped permittivity along the field reaches 63.1 pm/V, for light polarised at θ = 58° from z and φ = −30° from x, and a field at θ = 37° from z and φ = −30° from x. There n is 4.498, the clamped permittivity is 31.5, and r is 21.8 pm/V, of which the electrons give +11.7 pm/V and the ions +10.1. The ions' largest parts come from the vibrations at 126 cm⁻¹ (+8.81 pm/V, with its kinetic energy 52% on Ge and 48% on Se) and 193 cm⁻¹ (+1.34 pm/V, with 52% on Ge and 48% on Se).", "The remaining notes are on the crystal's structure and ground state.", "Another structure of this formula, one from Alexandria in space group R-3m, lies 64 meV per atom below the crystal.", "Another structure of this formula, a measured one (COD 1528768) in space group Pnma, lies 31 meV per atom below the crystal.", "In r²SCAN, a gap as narrow as this crystal's is often half the real one, or less."]}, "run_times": {"this_property": ["r²SCAN DFPT Raman tensors and χ⁽²⁾ with their ground state (2 atoms, 6×6×6 k-mesh, 11×11×11 k-mesh for the density and further k-points of its own for the field's response): 2.8 min on 16 vCPUs (Intel Xeon).", "r²SCAN DFPT Γ-point phonons, permittivity and Born charges with their ground state (2 atoms, 800 k-points, further k-points of its own for the field's response): 83 s on 4 vCPUs (Intel Xeon).", "Together these used 50 vCPU-minutes."]}}